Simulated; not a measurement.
{"series": "recombinative desorption, as the top layers change (reaction: H* + H* → H₂(g); crystal: Si; face: (001)-2×1; cover of the other sites: H; site: two neighbouring top atoms that aren't dimerised)", "what_changes": "the top layers", "about": "These values are gathered from the members' own records, and the series may have further members that aren't given here. A pair of members is compared in the methods that have both. The methods disagree on it if two put it in opposite orders, each by more than any stated margin, and it's otherwise too close to tell if one is within that margin. Signs are counted likewise. A percentage is null where the mean size is within the margin. Agreement between methods doesn't show that they're right.", "quantities": [{"quantity": "the barrier from the lowest earlier minimum on the surface to the saddle, in eV", "methods_and_checks": ["Plane-wave PAW DFT on slabs in the DFT code, with no zero-point terms. A learned potential proposed the structures, r²SCAN+rVV10 converged them, and any other method is a single point on those. This sort of step missed our check against measurements. Against 6 measured barriers to the desorption of H₂ from Si, Ge and diamond, and of HCl and HBr from Ge, with zero-point terms added and the lowest of our mechanisms for each, r²SCAN+rVV10 was off by 0.33 eV on average (15% of their mean size), and too high in 4. On the same structures the error was 0.34 eV (15%) in HSE06-D3(BJ), 0.43 eV (19%) in rev-vdW-DF2, 0.49 eV (21%) in RPBE. Of 8 differences over 0.3 eV between those cases, r²SCAN+rVV10 had the right sign in 8, and was off by 0.63 eV (39%) on average. Most of the references rest on desorption peaks with an assumed prefactor, and are uncertain by about 15%. The largest misses, on diamond, are each for one mechanism. RPBE has no dispersion term, so can put a state that dispersion binds, as it does a large adsorbed molecule, far too high. The methods' agreement is therefore also counted without it. A value “on a cluster” is a hybrid's on the slab, corrected to the named method on a cluster that is cut from it, and so isn't independent of that hybrid's."], "members": [{"member": "the crystal's own, with one atom from each of two neighbouring top atoms that aren't dimerised (SiH–H and SiH–H)", "r²SCAN+rVV10": 2.71, "CCSD(T) on a cluster": 3.02, "HSE06-D3(BJ)": 2.65, "rev-vdW-DF2": 2.59, "RPBE": 2.55, "ωB97M-V": 2.99}, {"member": "with its top layer of Ge, with one atom from each of two neighbouring top atoms that aren't dimerised (GeH–H and GeH–H)", "r²SCAN+rVV10": 2.23, "CCSD(T) on a cluster": 2.38, "HSE06-D3(BJ)": 2.19, "rev-vdW-DF2": 1.93, "RPBE": 1.93, "ωB97M-V on a cluster": 2.25}, {"member": "with its top three layers of Ge, with one atom from each of two neighbouring top atoms that aren't dimerised (GeH–H and GeH–H)", "r²SCAN+rVV10": 2.17, "HSE06-D3(BJ)": 2.2, "rev-vdW-DF2": 1.98, "RPBE": 1.95}, {"member": "with its top two layers of Ge, with one atom from each of two neighbouring top atoms that aren't dimerised (GeH–H and GeH–H)", "r²SCAN+rVV10": 2.19, "HSE06-D3(BJ)": 2.14, "rev-vdW-DF2": 1.81, "RPBE": 1.82, "ωB97M-V on a cluster": 2.19}], "agreement": {"margin": 0.03, "all methods but CCSD(T) on a cluster and RPBE and ωB97M-V on a cluster": {"on_each_member's_sign": {"agree": 4, "disagree": 0}, "on_each_pair's_order": {"agree": 4, "disagree": 1, "too_close_to_tell": 1}}, "all methods": {"on_each_member's_sign": {"agree": 4, "disagree": 0}, "on_each_pair's_order": {"agree": 4, "disagree": 1, "too_close_to_tell": 1}}, "HSE06-D3(BJ) against r²SCAN+rVV10": {"on_each_member's_sign": {"agree": 4, "disagree": 0}, "on_each_pair's_order": {"agree": 4, "disagree": 0, "too_close_to_tell": 2}, "mean_difference": -0.03, "mean_absolute_difference_as_percent_of_the_mean_size": 1.9, "mean_absolute_difference_in_changes_between_members_as_percent_of_their_mean_size": 16.9}, "rev-vdW-DF2 against r²SCAN+rVV10": {"on_each_member's_sign": {"agree": 4, "disagree": 0}, "on_each_pair's_order": {"agree": 4, "disagree": 1, "too_close_to_tell": 1}, "mean_difference": -0.247, "mean_absolute_difference_as_percent_of_the_mean_size": 10.6, "mean_absolute_difference_in_changes_between_members_as_percent_of_their_mean_size": 53.6}, "RPBE against r²SCAN+rVV10": {"on_each_member's_sign": {"agree": 4, "disagree": 0}, "on_each_pair's_order": {"agree": 4, "disagree": 0, "too_close_to_tell": 2}, "mean_difference": -0.263, "mean_absolute_difference_as_percent_of_the_mean_size": 11.3, "mean_absolute_difference_in_changes_between_members_as_percent_of_their_mean_size": 42.8}, "CCSD(T) on a cluster against r²SCAN+rVV10": {"on_each_member's_sign": {"agree": 2, "disagree": 0}, "on_each_pair's_order": {"agree": 1, "disagree": 0}, "mean_difference": 0.23, "mean_absolute_difference_as_percent_of_the_mean_size": 9.3, "mean_absolute_difference_in_changes_between_members_as_percent_of_their_mean_size": 33.3}, "ωB97M-V on a cluster against r²SCAN+rVV10": {"on_each_member's_sign": {"agree": 2, "disagree": 0}, "on_each_pair's_order": {"agree": 1, "disagree": 0}, "mean_difference": 0.01, "mean_absolute_difference_as_percent_of_the_mean_size": 0.5, "mean_absolute_difference_in_changes_between_members_as_percent_of_their_mean_size": 50.0}}}, {"quantity": "the largest rise on the whole way from the reactants to the products, any desorption included, in eV", "methods_and_checks": ["Plane-wave PAW DFT on slabs in the DFT code, with no zero-point terms. A learned potential proposed the structures, r²SCAN+rVV10 converged them, and any other method is a single point on those. This sort of step missed our check against measurements. Against 6 measured barriers to the desorption of H₂ from Si, Ge and diamond, and of HCl and HBr from Ge, with zero-point terms added and the lowest of our mechanisms for each, r²SCAN+rVV10 was off by 0.33 eV on average (15% of their mean size), and too high in 4. On the same structures the error was 0.34 eV (15%) in HSE06-D3(BJ), 0.43 eV (19%) in rev-vdW-DF2, 0.49 eV (21%) in RPBE. Of 8 differences over 0.3 eV between those cases, r²SCAN+rVV10 had the right sign in 8, and was off by 0.63 eV (39%) on average. Most of the references rest on desorption peaks with an assumed prefactor, and are uncertain by about 15%. The largest misses, on diamond, are each for one mechanism. RPBE has no dispersion term, so can put a state that dispersion binds, as it does a large adsorbed molecule, far too high. The methods' agreement is therefore also counted without it. A value “on a cluster” is a hybrid's on the slab, corrected to the named method on a cluster that is cut from it, and so isn't independent of that hybrid's."], "members": [{"member": "the crystal's own, with one atom from each of two neighbouring top atoms that aren't dimerised (SiH–H and SiH–H)", "r²SCAN+rVV10": 2.71, "CCSD(T) on a cluster": 3.02, "HSE06-D3(BJ)": 2.65, "rev-vdW-DF2": 2.59, "RPBE": 2.55, "ωB97M-V": 2.99}, {"member": "with its top layer of Ge, with one atom from each of two neighbouring top atoms that aren't dimerised (GeH–H and GeH–H)", "r²SCAN+rVV10": 2.23, "CCSD(T) on a cluster": 2.38, "HSE06-D3(BJ)": 2.19, "rev-vdW-DF2": 1.93, "RPBE": 1.93, "ωB97M-V on a cluster": 2.25}, {"member": "with its top three layers of Ge, with one atom from each of two neighbouring top atoms that aren't dimerised (GeH–H and GeH–H)", "r²SCAN+rVV10": 2.17, "HSE06-D3(BJ)": 2.2, "rev-vdW-DF2": 1.98, "RPBE": 1.95}, {"member": "with its top two layers of Ge, with one atom from each of two neighbouring top atoms that aren't dimerised (GeH–H and GeH–H)", "r²SCAN+rVV10": 2.19, "HSE06-D3(BJ)": 2.14, "rev-vdW-DF2": 1.81, "RPBE": 1.82, "ωB97M-V on a cluster": 2.19}], "agreement": {"margin": 0.03, "all methods but CCSD(T) on a cluster and RPBE and ωB97M-V on a cluster": {"on_each_member's_sign": {"agree": 4, "disagree": 0}, "on_each_pair's_order": {"agree": 4, "disagree": 1, "too_close_to_tell": 1}}, "all methods": {"on_each_member's_sign": {"agree": 4, "disagree": 0}, "on_each_pair's_order": {"agree": 4, "disagree": 1, "too_close_to_tell": 1}}, "HSE06-D3(BJ) against r²SCAN+rVV10": {"on_each_member's_sign": {"agree": 4, "disagree": 0}, "on_each_pair's_order": {"agree": 4, "disagree": 0, "too_close_to_tell": 2}, "mean_difference": -0.03, "mean_absolute_difference_as_percent_of_the_mean_size": 1.9, "mean_absolute_difference_in_changes_between_members_as_percent_of_their_mean_size": 16.9}, "rev-vdW-DF2 against r²SCAN+rVV10": {"on_each_member's_sign": {"agree": 4, "disagree": 0}, "on_each_pair's_order": {"agree": 4, "disagree": 1, "too_close_to_tell": 1}, "mean_difference": -0.247, "mean_absolute_difference_as_percent_of_the_mean_size": 10.6, "mean_absolute_difference_in_changes_between_members_as_percent_of_their_mean_size": 53.6}, "RPBE against r²SCAN+rVV10": {"on_each_member's_sign": {"agree": 4, "disagree": 0}, "on_each_pair's_order": {"agree": 4, "disagree": 0, "too_close_to_tell": 2}, "mean_difference": -0.263, "mean_absolute_difference_as_percent_of_the_mean_size": 11.3, "mean_absolute_difference_in_changes_between_members_as_percent_of_their_mean_size": 42.8}, "CCSD(T) on a cluster against r²SCAN+rVV10": {"on_each_member's_sign": {"agree": 2, "disagree": 0}, "on_each_pair's_order": {"agree": 1, "disagree": 0}, "mean_difference": 0.23, "mean_absolute_difference_as_percent_of_the_mean_size": 9.3, "mean_absolute_difference_in_changes_between_members_as_percent_of_their_mean_size": 33.3}, "ωB97M-V on a cluster against r²SCAN+rVV10": {"on_each_member's_sign": {"agree": 2, "disagree": 0}, "on_each_pair's_order": {"agree": 1, "disagree": 0}, "mean_difference": 0.01, "mean_absolute_difference_as_percent_of_the_mean_size": 0.5, "mean_absolute_difference_in_changes_between_members_as_percent_of_their_mean_size": 50.0}}}, {"quantity": "the reaction energy, in eV", "methods_and_checks": ["Plane-wave PAW DFT on slabs in the DFT code, with no zero-point terms. A learned potential proposed the structures, r²SCAN+rVV10 converged them, and any other method is a single point on those. This sort of step missed our check against measurements. Against 6 measured barriers to the desorption of H₂ from Si, Ge and diamond, and of HCl and HBr from Ge, with zero-point terms added and the lowest of our mechanisms for each, r²SCAN+rVV10 was off by 0.33 eV on average (15% of their mean size), and too high in 4. On the same structures the error was 0.34 eV (15%) in HSE06-D3(BJ), 0.43 eV (19%) in rev-vdW-DF2, 0.49 eV (21%) in RPBE. Of 8 differences over 0.3 eV between those cases, r²SCAN+rVV10 had the right sign in 8, and was off by 0.63 eV (39%) on average. Most of the references rest on desorption peaks with an assumed prefactor, and are uncertain by about 15%. The largest misses, on diamond, are each for one mechanism. RPBE has no dispersion term, so can put a state that dispersion binds, as it does a large adsorbed molecule, far too high. The methods' agreement is therefore also counted without it. A value “on a cluster” is a hybrid's on the slab, corrected to the named method on a cluster that is cut from it, and so isn't independent of that hybrid's."], "members": [{"member": "the crystal's own, with one atom from each of two neighbouring top atoms that aren't dimerised (SiH–H and SiH–H)", "r²SCAN+rVV10": 0.2, "CCSD(T) on a cluster": 0.27, "HSE06-D3(BJ)": 0.22, "rev-vdW-DF2": 0.16, "RPBE": -0.09, "ωB97M-V": 0.33}, {"member": "with its top layer of Ge, with one atom from each of two neighbouring top atoms that aren't dimerised (GeH–H and GeH–H)", "r²SCAN+rVV10": -0.06, "CCSD(T) on a cluster": -0.04, "HSE06-D3(BJ)": -0.02, "rev-vdW-DF2": -0.13, "RPBE": -0.36, "ωB97M-V on a cluster": 0.01}, {"member": "with its top three layers of Ge, with one atom from each of two neighbouring top atoms that aren't dimerised (GeH–H and GeH–H)", "r²SCAN+rVV10": -0.06, "HSE06-D3(BJ)": -0.02, "rev-vdW-DF2": -0.14, "RPBE": -0.36, "ωB97M-V on a cluster": 0.02}, {"member": "with its top two layers of Ge, with one atom from each of two neighbouring top atoms that aren't dimerised (GeH–H and GeH–H)", "r²SCAN+rVV10": -0.05, "HSE06-D3(BJ)": -0.01, "rev-vdW-DF2": -0.13, "RPBE": -0.35, "ωB97M-V on a cluster": 0.03}], "agreement": {"margin": 0.03, "all methods but CCSD(T) on a cluster and RPBE and ωB97M-V on a cluster": {"on_each_member's_sign": {"agree": 1, "disagree": 0, "too_close_to_tell": 3}, "on_each_pair's_order": {"agree": 3, "disagree": 0, "too_close_to_tell": 3}}, "all methods": {"on_each_member's_sign": {"agree": 0, "disagree": 1, "too_close_to_tell": 3}, "on_each_pair's_order": {"agree": 3, "disagree": 0, "too_close_to_tell": 3}}, "HSE06-D3(BJ) against r²SCAN+rVV10": {"on_each_member's_sign": {"agree": 1, "disagree": 0, "too_close_to_tell": 3}, "on_each_pair's_order": {"agree": 3, "disagree": 0, "too_close_to_tell": 3}, "mean_difference": 0.035, "mean_absolute_difference_as_percent_of_the_mean_size": 37.8, "mean_absolute_difference_in_changes_between_members_as_percent_of_their_mean_size": 7.6}, "rev-vdW-DF2 against r²SCAN+rVV10": {"on_each_member's_sign": {"agree": 4, "disagree": 0}, "on_each_pair's_order": {"agree": 3, "disagree": 0, "too_close_to_tell": 3}, "mean_difference": -0.0675, "mean_absolute_difference_as_percent_of_the_mean_size": 73.0, "mean_absolute_difference_in_changes_between_members_as_percent_of_their_mean_size": 16.5}, "RPBE against r²SCAN+rVV10": {"on_each_member's_sign": {"agree": 3, "disagree": 1}, "on_each_pair's_order": {"agree": 3, "disagree": 0, "too_close_to_tell": 3}, "mean_difference": -0.297, "mean_absolute_difference_as_percent_of_the_mean_size": 321.6, "mean_absolute_difference_in_changes_between_members_as_percent_of_their_mean_size": 3.8}, "ωB97M-V on a cluster against r²SCAN+rVV10": {"on_each_member's_sign": {"agree": 0, "disagree": 0, "too_close_to_tell": 3}, "on_each_pair's_order": {"agree": 0, "disagree": 0, "too_close_to_tell": 3}, "mean_difference": 0.0767, "mean_absolute_difference_as_percent_of_the_mean_size": 135.3, "mean_absolute_difference_in_changes_between_members_as_percent_of_their_mean_size": null}, "CCSD(T) on a cluster against r²SCAN+rVV10": {"on_each_member's_sign": {"agree": 2, "disagree": 0}, "on_each_pair's_order": {"agree": 1, "disagree": 0}, "mean_difference": 0.045, "mean_absolute_difference_as_percent_of_the_mean_size": 34.6, "mean_absolute_difference_in_changes_between_members_as_percent_of_their_mean_size": 19.2}}}]}